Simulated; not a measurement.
{"formula": "Cs2InTiI6", "space_group": "C2/m", "property": "magnetic ordering temperature, exchange couplings and magnons", "method": {"name": "r²SCAN+U+rVV10 (U = 1.4 eV on Ti) fit to collinear orders' energies, with a classical Monte Carlo", "program": "The DFT code and UppASD 6.0.2", "known_error": "On oxides and fluorides with a U it was mostly too low, and came within a quarter of the measured ordering temperature for 7 of 9 in our first test but only 1 of 11 in a second, where it gave 0.1 to 2 times the measured one, and it was far too high for a ferromagnetic iodide."}, "notes": ["The couplings are from the energies of collinear orders, with the relaxed crystal held. 15 runs were made, in cells of up to 40 atoms. The k-meshes have 6 to 12 points.", "The Curie–Weiss temperature is much rougher than an ordering temperature, and can have the wrong sign where couplings compete.", "With the same couplings, quantum spins S would have mean-field and Curie–Weiss temperatures (S + 1)/S times as large as these classical ones.", "With a U the couplings and magnons may still be too strong. Classical spins order too low, which can hide that in the temperature.", "The values leave out spin–orbit coupling.", "The remaining notes are on the crystal's structure and ground state.", "The crystal's structure is within 0.1 Å of space group I4/m.", "In our tests on five chlorides and bromides, the gap in r²SCAN with a U was up to 1.5 eV too narrow.", "r²SCAN+U+rVV10 can choose the wrong magnetic order, or give one to a crystal that really has none.", "A U can give moments to a compound with one d electron that really has none, as it does the metal SrVO₃, and VO₂, whose ions really pair.", "With a U, an order of the d orbitals can distort a crystal far more than it really does."], "caution": "Some of these results are doubtful; see the notes after them.", "values": {"neel_temperature_K": null}, "structure": {"cell": {"a": 11.883, "b": 12.339, "c": 8.4, "beta": 134.82}, "sites": [["Cs", "4g", 0, 0.2501, 0], ["In", "2c", 0, 0, 0.5], ["Ti", "2d", 0, 0.5, 0.5], ["I", "4h", 0, 0.2671, 0.5], ["I", "4i", 0.219, 0, 0.4014], ["I", "4i", 0.3162, 0, 0.0356]], "relaxed_in": "r²SCAN+U+rVV10 (U = 1.4 eV on Ti)", "starting_structure": "a calculated one from the Open Quantum Materials Database"}, "ground_state": {"method": "r²SCAN+U+rVV10", "program": "dft", "energy_above_hull_meV_per_atom": 38, "magnetic_order": "antiferromagnetic"}, "notes_on_the_results": {"notes": ["The fit is too poor for any of the figures below to be given as a value. Such a misfit comes from couplings of more than two spins, from orbitals that are filled differently in different orders, or from longer couplings than could be fitted.", "They are fitted to E = −Σ J e·e over pairs of unit vectors, so a positive J favours parallel spins. There are 6 couplings, out to 8.6 Å, which take in those of longer bonds. Of the couplings, 5 are too small to tell from none, and taken as none. The fit misses the energies by 1.2 meV per spin, where those energies span 4.3 meV per spin. The spins are Ti 1.0 μB, by the orders' net moments.", "The chief couplings in meV, each with the first atom's number of such neighbours: Ti–Ti −1.06 (2 at 8.40 Å).", "All of one atom's couplings add up to: Ti −2.11 meV.", "Cooled in UppASD, the model ends in a spiral or canted state, 2.1 meV per spin below this order. In that state the Ti–Ti pairs at 8.40 Å that are parallel in this order have a mean cosine of −1.00. The gain is under twice what the fit misses its own energies by, so it doesn't show which state is really lower.", "In a classical Monte Carlo (UppASD) it is disordered even at a twenty-fifth of the 8.2 K of mean field, so no ordering temperature or magnons are given. Its couplings of over a twentieth of the strongest join the spins only into chains. The Curie–Weiss temperature is −8.2 K for these classical spins.", "The remaining notes are on the crystal's structure and ground state.", "The crystal's relaxation began in space group Fm-3m with 10 atoms in the primitive cell, and didn't keep that symmetry."]}, "run_times": {"this_property": ["r²SCAN+U+rVV10 single point, 15 runs (spin-polarised): from 33 s (20 atoms, 12 k-points) to 78 s (40 atoms, 8 k-points) on 16 vCPUs (Intel Xeon), summing to 13 min.", "UppASD, classical Heisenberg Monte Carlo temperature scan with the model's ground state (2 spins and 2 couplings per cell, supercells of some thousands of spins): 13 s on 16 vCPUs (AMD EPYC).", "Together these used 3.6 vCPU-hours."]}}